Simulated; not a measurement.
{"material": "amorphous Ti₁O₁.₇₁N₀.₁₉ on SiGe₃", "family": "amorphous insulators on silicon, germanium and other cubic channels", "design": {"channel": "SiGe3", "host": "Ti", "guest": null, "share": 0.1, "nitrogen": 0.1}, "what": "one periodic stack of amorphous Ti₁O₁.₇₁N₀.₁₉ and SiGe₃(001), with two interfaces", "formula": "Ti44Ge64N10O89Si24", "method": "A stack is periodic, with two abrupt interfaces on SiGe₃(001), and has no native oxide, interlayer, hydrogen or fixed charge. The insulator has just enough extra anions to take the electrons of the faces' cut bonds. The channel is an unstrained, ordered cell of eight atoms, and not a random alloy. The insulator was melted and quenched between the faces by the learned potential PET-MAD, with every mass set to 25 u, under restraints that keep the channel whole, its back bonds free of anions, the anions apart and the film unpolarised. Then r²SCAN relaxed it for up to about eight steps at one k-point, with the channel's inner planes held, and lined up the two sides by the potentials at their atoms. The insulator's edges are medians over 6 cells of the glass alone, which PET-MAD quenched and r²SCAN relaxed. They are from PBE0 with 1/ε∞ of exact exchange, in one snapshot of PET-MAD's zero-point and 300 K vibrations. The channel's edges are HSE06's at r²SCAN's lattice, with the valence edge raised as spin–orbit coupling raises r²SCAN's. The code is our DFT code, but for the channel's lattice and spin–orbit shift and the glass's ε∞, which are VASP's.", "check_against_measurements": {"summary": "This method failed its check, against internal photoemission from one group on 12 channels and photoemission from seven groups on silicon. Between channels, a change in the insulator's conduction edge over the channel's valence edge was 0.68 eV off (root mean square), where 0.5 was allowed and predicting no change gives 0.70. A change of insulator was 0.69 eV off for electrons, against 0.64, and 0.87 for holes, against 0.92. Without silica, both were about twice as far off as predicting no change. Against internal photoemission, the conduction edges of insulators other than silica lay 0.5 eV too low on silicon, on average, and 0.5 eV too high on germanium. Barriers for holes were 0.7 eV too high on average, and Al₂O₃'s and HfO₂'s on silicon 0.9 to 2.3 eV too high. Nine of the alloy channels weren't compared, SiGe among them. The channel's gap, which the barrier for electrons subtracts, is unchecked, as are the density, the permittivity and the bonds.", "properties": {}}, "caveats": ["The potential feels no long-range field, and it sets where the ions near the interface end up, and so the interface's dipole. Melting eight pairs again in r²SCAN moved their mean barriers by up to 0.7 eV, and the standard errors leave that out.", "A stack has a gap if r²SCAN gives it over 0.3 eV at its one k-point. The others are averaged in, and the mean is unsound if they are the majority.", "By our own rule, a cell is partly crystallised if its cations' strongest Bragg peak is over half a perfect crystal's. Glassy ones have 0.15 to 0.4 of it, and some lie between.", "The hybrid's gaps of these glasses can miss those of real films by about 2 eV either way. Silica's is 9.9 eV against a measured 8.9 (Afanas'ev and Stesmans, 2000)."], "this_stack": {"electron_barrier_ev": 1.052, "hole_barrier_ev": 2.039, "r2scan_gap_at_one_k_point_ev": 1.17}, "mean_of_all_stacks": {"electron_barrier_ev": 0.588, "hole_barrier_ev": 2.506, "percent_with_a_gap": 90.0}, "partly_crystallised": false, "strongest_bragg_peak_of_the_cations": 0.189, "mean_atom_of_the_channel_faces": {"bonds_to_insulator_anions": 2.125, "bonds_to_insulator_cations": 0.125, "bonds_along_the_face": 0.0, "share_with_under_four_bonds": 0.0}, "largest_force_left_ev_angstrom": 0.328, "quench_ps": 14.1, "structure_from_learned_potential": {"lattice_angstrom": [[11.229, 0.0, 0.0], [0.0, 11.229, 0.0], [0.0, 0.0, 31.421]], "sites_fractional": [["Ge", 0.0165, 0.022, 0.4466], ["Ge", 0.2278, 0.2351, 0.444], ["Ge", 0.9987, 0.4975, 0.4481], ["Ge", 0.2326, 0.7382, 0.4484], ["Ge", 0.5242, 0.0208, 0.4451], ["Ge", 0.7493, 0.2613, 0.4482], ["Ge", 0.5217, 0.5299, 0.4381], ["Ge", 0.7359, 0.7471, 0.4487], ["Ge", 0.3737, 0.1234, 0.402], ["Ge", 0.3694, 0.6338, 0.3996], ["Ge", 0.8701, 0.1262, 0.4031], ["Ge", 0.8735, 0.6268, 0.4041], ["Si", 0.1255, 0.3811, 0.4015], ["Si", 0.1281, 0.8803, 0.4032], ["Si", 0.63, 0.3799, 0.3997], ["Si", 0.6321, 0.8831, 0.401], ["Si", 0.2506, 0.9984, 0.3582], ["Si", 0.2497, 0.5005, 0.3577], ["Si", 0.7522, 0.0018, 0.3575], ["Si", 0.7531, 0.5023, 0.3578], ["Ge", 0.9999, 0.2527, 0.3589], ["Ge", 0.0011, 0.7537, 0.3597], ["Ge", 0.5002, 0.2527, 0.3585], ["Ge", 0.5035, 0.7575, 0.3578], ["Ge", 0.1264, 0.1236, 0.3127], ["Ge", 0.3736, 0.3764, 0.3127], ["Ge", 0.1264, 0.6236, 0.3127], ["Ge", 0.3736, 0.8764, 0.3127], ["Ge", 0.6264, 0.1236, 0.3127], ["Ge", 0.8736, 0.3764, 0.3127], ["Ge", 0.6264, 0.6236, 0.3127], ["Ge", 0.8736, 0.8764, 0.3127], ["Ge", 0.0014, 0.9986, 0.267], ["Ge", 0.2486, 0.2514, 0.267], ["Ge", 0.0014, 0.4986, 0.267], ["Ge", 0.2486, 0.7514, 0.267], ["Ge", 0.5014, 0.9986, 0.267], ["Ge", 0.7486, 0.2514, 0.267], ["Ge", 0.5014, 0.4986, 0.267], ["Ge", 0.7486, 0.7514, 0.267], ["Ge", 0.3736, 0.1236, 0.2224], ["Ge", 0.3736, 0.6236, 0.2224], ["Ge", 0.8736, 0.1236, 0.2224], ["Ge", 0.8736, 0.6236, 0.2224], ["Si", 0.1264, 0.3764, 0.2224], ["Si", 0.1264, 0.8764, 0.2224], ["Si", 0.6264, 0.3764, 0.2224], ["Si", 0.6264, 0.8764, 0.2224], ["Si", 0.2486, 0.9986, 0.1787], ["Si", 0.2486, 0.4986, 0.1787], ["Si", 0.7486, 0.9986, 0.1787], ["Si", 0.7486, 0.4986, 0.1787], ["Ge", 0.0014, 0.2514, 0.1787], ["Ge", 0.0014, 0.7514, 0.1787], ["Ge", 0.5014, 0.2514, 0.1787], ["Ge", 0.5014, 0.7514, 0.1787], ["Ge", 0.1264, 0.1236, 0.134], ["Ge", 0.3736, 0.3764, 0.134], ["Ge", 0.1264, 0.6236, 0.134], ["Ge", 0.3736, 0.8764, 0.134], ["Ge", 0.6264, 0.1236, 0.134], ["Ge", 0.8736, 0.3764, 0.134], ["Ge", 0.6264, 0.6236, 0.134], ["Ge", 0.8736, 0.8764, 0.134], ["Ge", 0.9993, 0.9967, 0.0834], ["Ge", 0.2522, 0.2512, 0.09], ["Ge", 0.0031, 0.4936, 0.0877], ["Ge", 0.2473, 0.7508, 0.088], ["Ge", 0.5047, 0.9971, 0.0892], ["Ge", 0.7581, 0.2465, 0.0866], ["Ge", 0.5037, 0.492, 0.0869], ["Ge", 0.7535, 0.7511, 0.0901], ["Ge", 0.3786, 0.1263, 0.0476], ["Ge", 0.3729, 0.6223, 0.045], ["Ge", 0.8719, 0.1243, 0.0344], ["Ge", 0.8667, 0.6166, 0.0463], ["Si", 0.1345, 0.3709, 0.0441], ["Si", 0.1304, 0.8697, 0.0396], ["Si", 0.6371, 0.369, 0.0427], ["Si", 0.6414, 0.8839, 0.0467], ["Si", 0.2508, 0.0133, 0.0038], ["Si", 0.235, 0.5132, 0.0023], ["Si", 0.7236, 0.0138, 0.9923], ["Si", 0.7242, 0.5219, 0.0008], ["Ge", 0.045, 0.2258, 0.9943], ["Ge", 0.0041, 0.7206, 0.9993], ["Ge", 0.5246, 0.2254, 0.0008], ["Ge", 0.5254, 0.7402, 0.0092], ["Ti", 0.1154, 0.5825, 0.9248], ["O", 0.815, 0.7251, 0.7706], ["O", 0.6184, 0.6439, 0.4629], ["O", 0.26, 0.0343, 0.5277], ["O", 0.2905, 0.2519, 0.589], ["O", 0.612, 0.9109, 0.9006], ["O", 0.2341, 0.5536, 0.6803], ["O", 0.9955, 0.5078, 0.5066], ["Ti", 0.29, 0.0662, 0.7747], ["O", 0.4096, 0.5542, 0.8316], ["O", 0.9505, 0.5277, 0.8112], ["Ti", 0.7994, 0.0722, 0.7059], ["O", 0.3557, 0.5849, 0.7508], ["Ti", 0.8241, 0.6245, 0.8188], ["O", 0.19, 0.7134, 0.9104], ["N", 0.7889, 0.9041, 0.6951], ["O", 0.659, 0.8925, 0.7936], ["Ti", 0.8037, 0.3371, 0.6241], ["Ti", 0.7205, 0.0213, 0.8167], ["Ti", 0.3241, 0.181, 0.538], ["Ti", 0.5759, 0.5703, 0.5273], ["O", 0.1445, 0.1399, 0.7538], ["O", 0.2141, 0.5366, 0.5618], ["O", 0.878, 0.3428, 0.571], ["Ti", 0.5208, 0.7494, 0.9022], ["Ti", 0.1622, 0.3028, 0.7337], ["O", 0.015, 0.6224, 0.7214], ["O", 0.6115, 0.0499, 0.7024], ["O", 0.5445, 0.5123, 0.6986], ["O", 0.4371, 0.0726, 0.8928], ["N", 0.51, 0.2789, 0.662], ["Ti", 0.2632, 0.5607, 0.6162], ["Ti", 0.3063, 0.7555, 0.7729], ["Ti", 0.6442, 0.3594, 0.6983], ["O", 0.4498, 0.5952, 0.9078], ["Ti", 0.4623, 0.2201, 0.8471], ["O", 0.5266, 0.3804, 0.8792], ["N", 0.3262, 0.1282, 0.8264], ["O", 0.9967, 0.8986, 0.7459], ["O", 0.7353, 0.5253, 0.5293], ["O", 0.7745, 0.4383, 0.7231], ["O", 0.446, 0.8613, 0.6617], ["N", 0.6423, 0.2477, 0.5914], ["Ti", 0.643, 0.1624, 0.5346], ["Ti", 0.0511, 0.8168, 0.6085], ["O", 0.734, 0.2825, 0.5057], ["Ti", 0.132, 0.6303, 0.5242], ["Ti", 0.3098, 0.9884, 0.861], ["Ti", 0.6691, 0.6198, 0.6736], ["O", 0.7161, 0.7152, 0.9256], ["O", 0.5943, 0.29, 0.7472], ["O", 0.3296, 0.3692, 0.7336], ["O", 0.3976, 0.8959, 0.5818], ["Ti", 0.8498, 0.9178, 0.5327], ["O", 0.1832, 0.0548, 0.8888], ["Ti", 0.3356, 0.2521, 0.6447], ["Ti", 0.4925, 0.7725, 0.6015], ["O", 0.5393, 0.7195, 0.5497], ["Ti", 0.8288, 0.6011, 0.9113], ["N", 0.3851, 0.8218, 0.8787], ["N", 0.7468, 0.2188, 0.6695], ["O", 0.3833, 0.6633, 0.6161], ["O", 0.1328, 0.6675, 0.628], ["N", 0.5959, 0.0889, 0.9735], ["O", 0.9239, 0.4205, 0.6519], ["O", 0.6231, 0.1287, 0.4675], ["Ti", 0.4093, 0.412, 0.918], ["Ti", 0.0701, 0.4534, 0.8427], ["O", 0.7827, 0.7995, 0.4987], ["O", 0.2255, 0.6956, 0.8178], ["O", 0.9174, 0.8914, 0.5843], ["O", 0.5117, 0.4833, 0.5687], ["N", 0.6846, 0.4542, 0.6385], ["Ti", 0.9172, 0.486, 0.7036], ["O", 0.3122, 0.2934, 0.8941], ["Ti", 0.3193, 0.9523, 0.6444], ["O", 0.3943, 0.0935, 0.639], ["O", 0.422, 0.0967, 0.7456], ["O", 0.0264, 0.3732, 0.7273], ["Ti", 0.578, 0.5439, 0.8464], ["O", 0.3671, 0.4303, 0.6377], ["Ti", 0.8488, 0.4168, 0.5214], ["O", 0.4623, 0.3302, 0.9634], ["O", 0.4983, 0.8143, 0.9602], ["O", 0.0498, 0.7268, 0.5552], ["Ti", 0.7685, 0.8655, 0.9028], ["Ti", 0.3447, 0.8968, 0.525], ["Ti", 0.8913, 0.7903, 0.7185], ["O", 0.7347, 0.0322, 0.5406], ["O", 0.12, 0.6019, 0.9911], ["O", 0.6189, 0.7386, 0.7159], ["O", 0.2294, 0.7715, 0.7227], ["O", 0.7442, 0.5256, 0.8669], ["O", 0.986, 0.5171, 0.8946], ["Ti", 0.622, 0.896, 0.6741], ["Ti", 0.0764, 0.012, 0.7166], ["O", 0.1801, 0.412, 0.7938], ["Ti", 0.1279, 0.6886, 0.6891], ["O", 0.8132, 0.9756, 0.8616], ["O", 0.9599, 0.0951, 0.6927], ["O", 0.5961, 0.705, 0.8516], ["O", 0.4633, 0.7764, 0.7785], ["Ti", 0.3771, 0.494, 0.7015], ["O", 0.1784, 0.9091, 0.612], ["O", 0.6296, 0.98, 0.6258], ["O", 0.6507, 0.575, 0.7941], ["O", 0.0155, 0.8123, 0.6701], ["O", 0.2625, 0.4824, 0.9526], ["O", 0.966, 0.6926, 0.945], ["O", 0.0686, 0.2951, 0.8553], ["O", 0.3439, 0.9874, 0.966], ["O", 0.2219, 0.9879, 0.6914], ["O", 0.431, 0.3313, 0.8072], ["O", 0.4808, 0.1482, 0.5365], ["Ti", 0.6193, 0.7413, 0.7743], ["O", 0.4793, 0.4858, 0.4892], ["O", 0.1985, 0.5162, 0.8743], ["O", 0.2747, 0.9197, 0.8001], ["O", 0.7916, 0.4947, 0.9568], ["O", 0.1399, 0.0979, 0.9919], ["O", 0.8562, 0.7252, 0.8634], ["O", 0.6121, 0.6115, 0.9957], ["O", 0.1111, 0.1404, 0.4616], ["Ti", 0.3025, 0.6709, 0.8681], ["O", 0.2869, 0.2783, 0.4934], ["Ti", 0.6055, 0.1475, 0.6417], ["N", 0.5871, 0.1294, 0.82], ["O", 0.6324, 0.7361, 0.6349], ["Ti", 0.3357, 0.4554, 0.791], ["Ti", 0.4913, 0.9874, 0.938], ["Ti", 0.1625, 0.2192, 0.8938], ["O", 0.9602, 0.9752, 0.4961], ["O", 0.8234, 0.6424, 0.6842], ["O", 0.076, 0.2649, 0.9405], ["O", 0.2055, 0.2597, 0.6793], ["O", 0.7637, 0.095, 0.7633], ["O", 0.8736, 0.3795, 0.4596], ["Ti", 0.5759, 0.1376, 0.7578], ["N", 0.2558, 0.7624, 0.5052], ["Ti", 0.5496, 0.3845, 0.6124], ["O", 0.4562, 0.9296, 0.4844], ["O", 0.1244, 0.6209, 0.4597], ["O", 0.7974, 0.9422, 0.9556]]}, "structure_after_r2scan": {"lattice_angstrom": [[11.229, 0.0, 0.0], [0.0, 11.229, 0.0], [0.0, 0.0, 31.421]], "sites_fractional": [["Ge", 0.0165, 0.0209, 0.446], ["Ge", 0.2256, 0.2319, 0.4423], ["Ge", 0.9971, 0.4963, 0.4461], ["Ge", 0.2337, 0.7357, 0.4458], ["Ge", 0.5217, 0.0154, 0.4448], ["Ge", 0.7521, 0.264, 0.446], ["Ge", 0.5203, 0.5267, 0.4377], ["Ge", 0.7317, 0.7437, 0.4473], ["Ge", 0.372, 0.1198, 0.402], ["Ge", 0.3706, 0.6312, 0.3987], ["Ge", 0.8693, 0.1238, 0.403], ["Ge", 0.8719, 0.6265, 0.4038], ["Si", 0.1255, 0.3799, 0.4012], ["Si", 0.1278, 0.8799, 0.403], ["Si", 0.6287, 0.3794, 0.3993], ["Si", 0.6311, 0.8819, 0.4005], ["Si", 0.2499, 0.9973, 0.3573], ["Si", 0.2489, 0.4995, 0.3569], ["Si", 0.7514, 0.0009, 0.3568], ["Si", 0.7525, 0.5018, 0.357], ["Ge", 0.9998, 0.2514, 0.3583], ["Ge", 0.0006, 0.7532, 0.3591], ["Ge", 0.4992, 0.251, 0.3582], ["Ge", 0.5039, 0.7565, 0.357], ["Ge", 0.1264, 0.1236, 0.3127], ["Ge", 0.3736, 0.3764, 0.3127], ["Ge", 0.1264, 0.6236, 0.3127], ["Ge", 0.3736, 0.8764, 0.3127], ["Ge", 0.6264, 0.1236, 0.3127], ["Ge", 0.8736, 0.3764, 0.3127], ["Ge", 0.6264, 0.6236, 0.3127], ["Ge", 0.8736, 0.8764, 0.3127], ["Ge", 0.0014, 0.9986, 0.267], ["Ge", 0.2486, 0.2514, 0.267], ["Ge", 0.0014, 0.4986, 0.267], ["Ge", 0.2486, 0.7514, 0.267], ["Ge", 0.5014, 0.9986, 0.267], ["Ge", 0.7486, 0.2514, 0.267], ["Ge", 0.5014, 0.4986, 0.267], ["Ge", 0.7486, 0.7514, 0.267], ["Ge", 0.3736, 0.1236, 0.2224], ["Ge", 0.3736, 0.6236, 0.2224], ["Ge", 0.8736, 0.1236, 0.2224], ["Ge", 0.8736, 0.6236, 0.2224], ["Si", 0.1264, 0.3764, 0.2224], ["Si", 0.1264, 0.8764, 0.2224], ["Si", 0.6264, 0.3764, 0.2224], ["Si", 0.6264, 0.8764, 0.2224], ["Si", 0.2486, 0.9986, 0.1787], ["Si", 0.2486, 0.4986, 0.1787], ["Si", 0.7486, 0.9986, 0.1787], ["Si", 0.7486, 0.4986, 0.1787], ["Ge", 0.0014, 0.2514, 0.1787], ["Ge", 0.0014, 0.7514, 0.1787], ["Ge", 0.5014, 0.2514, 0.1787], ["Ge", 0.5014, 0.7514, 0.1787], ["Ge", 0.1264, 0.1236, 0.134], ["Ge", 0.3736, 0.3764, 0.134], ["Ge", 0.1264, 0.6236, 0.134], ["Ge", 0.3736, 0.8764, 0.134], ["Ge", 0.6264, 0.1236, 0.134], ["Ge", 0.8736, 0.3764, 0.134], ["Ge", 0.6264, 0.6236, 0.134], ["Ge", 0.8736, 0.8764, 0.134], ["Ge", 0.9976, 0.9955, 0.084], ["Ge", 0.2505, 0.2508, 0.0908], ["Ge", 0.0012, 0.4949, 0.0877], ["Ge", 0.2473, 0.7488, 0.0876], ["Ge", 0.5031, 0.9968, 0.0898], ["Ge", 0.755, 0.2502, 0.087], ["Ge", 0.5036, 0.4926, 0.0869], ["Ge", 0.7524, 0.751, 0.0896], ["Ge", 0.3723, 0.1223, 0.0484], ["Ge", 0.3727, 0.6196, 0.0437], ["Ge", 0.8672, 0.1241, 0.0362], ["Ge", 0.8625, 0.6141, 0.0446], ["Si", 0.1304, 0.3676, 0.0446], ["Si", 0.125, 0.8662, 0.0395], ["Si", 0.6324, 0.3693, 0.0413], ["Si", 0.6337, 0.8799, 0.046], ["Si", 0.2429, 0.0108, 0.0048], ["Si", 0.2329, 0.5076, 0.0033], ["Si", 0.7124, 0.018, 0.9954], ["Si", 0.7205, 0.5211, 0.998], ["Ge", 0.0384, 0.2222, 0.9961], ["Ge", 0.0039, 0.7125, 0.9976], ["Ge", 0.515, 0.223, 0.002], ["Ge", 0.5214, 0.7373, 0.0059], ["Ti", 0.1148, 0.5671, 0.9244], ["O", 0.7926, 0.689, 0.771], ["O", 0.6151, 0.6416, 0.4623], ["O", 0.2616, 0.0213, 0.5231], ["O", 0.2833, 0.2403, 0.5845], ["O", 0.5961, 0.9113, 0.8989], ["O", 0.2132, 0.525, 0.6768], ["O", 0.9946, 0.5068, 0.5045], ["Ti", 0.2702, 0.0437, 0.7682], ["O", 0.3978, 0.5365, 0.8278], ["O", 0.9314, 0.4699, 0.8098], ["Ti", 0.7929, 0.0467, 0.706], ["O", 0.3414, 0.5678, 0.7467], ["Ti", 0.809, 0.5744, 0.8169], ["O", 0.1851, 0.6967, 0.907], ["N", 0.7726, 0.8789, 0.6976], ["O", 0.6459, 0.8732, 0.7911], ["Ti", 0.8004, 0.3226, 0.622], ["Ti", 0.7084, 0.0018, 0.815], ["Ti", 0.3227, 0.1685, 0.5344], ["Ti", 0.5718, 0.5653, 0.5272], ["O", 0.148, 0.1484, 0.7561], ["O", 0.2134, 0.5282, 0.558], ["O", 0.8758, 0.3407, 0.5692], ["Ti", 0.5033, 0.7481, 0.8957], ["Ti", 0.1552, 0.2868, 0.7286], ["O", 0.9973, 0.6025, 0.72], ["O", 0.606, 0.0336, 0.7001], ["O", 0.5321, 0.4848, 0.6965], ["O", 0.4191, 0.0586, 0.8924], ["N", 0.504, 0.254, 0.6551], ["Ti", 0.2539, 0.5431, 0.6134], ["Ti", 0.2851, 0.7432, 0.7704], ["Ti", 0.6378, 0.3377, 0.6966], ["O", 0.4438, 0.5893, 0.9019], ["Ti", 0.4464, 0.1905, 0.8445], ["O", 0.5084, 0.3698, 0.8782], ["N", 0.3183, 0.0971, 0.8222], ["O", 0.9815, 0.8538, 0.7456], ["O", 0.7326, 0.5221, 0.5282], ["O", 0.7604, 0.414, 0.7239], ["O", 0.4362, 0.8476, 0.6635], ["N", 0.6477, 0.2366, 0.5885], ["Ti", 0.6422, 0.1555, 0.5305], ["Ti", 0.0436, 0.803, 0.6041], ["O", 0.7346, 0.2791, 0.5034], ["Ti", 0.1351, 0.6256, 0.5205], ["Ti", 0.2924, 0.9708, 0.8593], ["Ti", 0.6504, 0.6031, 0.6754], ["O", 0.7407, 0.7246, 0.9195], ["O", 0.5732, 0.2623, 0.742], ["O", 0.3227, 0.3501, 0.7309], ["O", 0.3826, 0.8811, 0.5829], ["Ti", 0.8483, 0.9122, 0.5306], ["O", 0.1683, 0.0375, 0.8888], ["Ti", 0.325, 0.2381, 0.6401], ["Ti", 0.4797, 0.7598, 0.6015], ["O", 0.5268, 0.7146, 0.549], ["Ti", 0.8383, 0.5928, 0.9073], ["N", 0.3688, 0.8073, 0.8713], ["N", 0.7443, 0.1991, 0.6672], ["O", 0.37, 0.6499, 0.6167], ["O", 0.1191, 0.6508, 0.6247], ["N", 0.5846, 0.0871, 0.9747], ["O", 0.9178, 0.4056, 0.6515], ["O", 0.6196, 0.126, 0.4662], ["Ti", 0.3891, 0.3917, 0.9169], ["Ti", 0.0628, 0.4272, 0.8416], ["O", 0.7809, 0.7954, 0.4973], ["O", 0.2104, 0.6697, 0.8139], ["O", 0.9098, 0.8799, 0.5831], ["O", 0.5107, 0.4778, 0.5687], ["N", 0.679, 0.4339, 0.638], ["Ti", 0.9059, 0.4609, 0.7043], ["O", 0.2947, 0.2695, 0.8965], ["Ti", 0.3044, 0.9361, 0.6485], ["O", 0.3661, 0.0761, 0.6385], ["O", 0.4097, 0.066, 0.7417], ["O", 0.0127, 0.3553, 0.7273], ["Ti", 0.5628, 0.5239, 0.8503], ["O", 0.3597, 0.416, 0.6354], ["Ti", 0.8478, 0.4153, 0.5201], ["O", 0.4511, 0.3195, 0.9624], ["O", 0.4924, 0.8083, 0.9561], ["O", 0.0522, 0.7263, 0.5505], ["Ti", 0.7527, 0.8807, 0.9062], ["Ti", 0.3491, 0.8848, 0.5241], ["Ti", 0.8642, 0.7525, 0.7226], ["O", 0.7337, 0.0266, 0.5386], ["O", 0.1205, 0.5964, 0.991], ["O", 0.6032, 0.7096, 0.7184], ["O", 0.2096, 0.7483, 0.7176], ["O", 0.7274, 0.5089, 0.8689], ["O", 0.9864, 0.4981, 0.8939], ["Ti", 0.6105, 0.8782, 0.6733], ["Ti", 0.0505, 0.9297, 0.7012], ["O", 0.1716, 0.4041, 0.7938], ["Ti", 0.1131, 0.6577, 0.6857], ["O", 0.8075, 0.9584, 0.859], ["O", 0.9526, 0.054, 0.6923], ["O", 0.5874, 0.6976, 0.8478], ["O", 0.4427, 0.7572, 0.7778], ["Ti", 0.3646, 0.4769, 0.6992], ["O", 0.1635, 0.901, 0.6152], ["O", 0.619, 0.9607, 0.6246], ["O", 0.6276, 0.5449, 0.7962], ["O", 0.0038, 0.7978, 0.6673], ["O", 0.2597, 0.474, 0.9535], ["O", 0.9703, 0.6777, 0.9431], ["O", 0.0636, 0.2717, 0.8556], ["O", 0.3351, 0.977, 0.9673], ["O", 0.2117, 0.97, 0.698], ["O", 0.4137, 0.3068, 0.8064], ["O", 0.4801, 0.1386, 0.5362], ["Ti", 0.5991, 0.7176, 0.7792], ["O", 0.4778, 0.4815, 0.4888], ["O", 0.199, 0.494, 0.8753], ["O", 0.2438, 0.8978, 0.7942], ["O", 0.7894, 0.4933, 0.9546], ["O", 0.1407, 0.1007, 0.9885], ["O", 0.8738, 0.6714, 0.8541], ["O", 0.6128, 0.6147, 0.9901], ["O", 0.1042, 0.1446, 0.4608], ["Ti", 0.2905, 0.646, 0.8636], ["O", 0.2916, 0.2708, 0.4913], ["Ti", 0.6113, 0.1314, 0.6376], ["N", 0.5755, 0.1081, 0.8179], ["O", 0.6177, 0.719, 0.6359], ["Ti", 0.3274, 0.4353, 0.7883], ["Ti", 0.4802, 0.9836, 0.9393], ["Ti", 0.1446, 0.1991, 0.8977], ["O", 0.9606, 0.9723, 0.4956], ["O", 0.8072, 0.6197, 0.6842], ["O", 0.0532, 0.2607, 0.9414], ["O", 0.1932, 0.2464, 0.6736], ["O", 0.7547, 0.0732, 0.7629], ["O", 0.8741, 0.378, 0.4583], ["Ti", 0.5599, 0.1109, 0.7545], ["N", 0.2599, 0.7534, 0.5028], ["Ti", 0.5481, 0.3671, 0.6095], ["O", 0.4637, 0.9196, 0.4847], ["O", 0.1251, 0.6184, 0.457], ["O", 0.7872, 0.956, 0.957]]}, "definitions": "The barrier for holes is the channel's valence edge less the insulator's, and that for electrons is the insulator's conduction edge less the channel's. By our own rule, the glass's valence edge passes over one filled level for every 20 anions, which in oxides usually puts it 0.2 to 0.7 eV under the highest, and with nitrogen can put it further. Its conduction edge passes over up to as many empty levels that are spread over fewer than ten atoms.", "run_times": ["r²SCAN and HSE06 on the channel's crystal in our DFT code (8 atoms): 227 s on 16 vCPUs (AMD EPYC).", "melt, quench and vibrations of the glass with PET-MAD, 6 runs (105 atoms): 2,280 to 2,873 s each on 4 vCPUs (AMD EPYC).", "r²SCAN relaxation of the glass in our DFT code, 6 runs (105 atoms): 161 to 489 s each on 16 vCPUs (AMD EPYC).", "levels of the glass in our DFT code, once with HSE06 and twice with dielectric-dependent PBE0, 6 runs (105 atoms): 326 to 529 s each on 16 vCPUs (AMD EPYC, Intel Xeon).", "melt and quench of the insulator on the channel with PET-MAD, 10 runs (231 atoms): 1,015 to 1,447 s each on 16 vCPUs (AMD EPYC).", "r²SCAN relaxation of the stack in our DFT code, 10 runs (231 atoms): 223 to 638 s each on 16 vCPUs (AMD EPYC, Intel Xeon)."]}